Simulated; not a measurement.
{"formula": "BaAu(SeO3)2", "space_group": "C2/c", "property": "refractive index and optical absorption", "method": {"name": "r²SCAN by independent particles, moved to HSE06's gap, without excitons, local fields, phonons or spin–orbit coupling", "program": "dft", "known_error": "We have no test on magnets, and in our tests on 54 other crystals with direct gaps over 1.2 eV, it missed the refractive index measured below the gap by 3% on average."}, "notes": ["The onsets share the error of HSE06's gap. We have no test on such magnets, and in our tests on 44 magnetic insulators of 3d metals HSE06 missed the measured gap by 0.7 eV on average.", "The remaining notes are on the crystal's structure and ground state.", "r²SCAN can choose the wrong magnetic order, or give one to a crystal that really has none."], "caution": "Some of these results are doubtful; see the notes after them.", "structure": {"cell": {"a": 8.061, "b": 5.405, "c": 16.4, "beta": 88.4}, "sites": [["Ba", "4e", 0, 0.0305, 0.25], ["Au", "4a", 0, 0, 0], ["Se", "8f", 0.1212, 0.4981, 0.3993], ["O", "8f", 0.0038, 0.2349, 0.8957], ["O", "8f", 0.0367, 0.2815, 0.092], ["O", "8f", 0.1746, 0.4684, 0.3004]], "relaxed_in": "r²SCAN", "starting_structure": "a calculated one from the Open Quantum Materials Database"}, "values": {"refractive_index_at_long_wavelengths": 1.94, "electronic_permittivity": 3.78, "refractive_index_at_589_nm": 2.21, "refractive_index_at_589_nm_by_polarisation": {"at 20° from a": 1.77, "at 22° from c": 1.98, "along b": 2.75}, "birefringence_at_long_wavelengths": 0.392, "birefringence_at_589_nm": 0.977, "abbe_number": null, "onset_of_direct_absorption_at_1_per_μm_eV": 2.36, "onset_above_band_gap_eV": 0.04, "onset_of_direct_absorption_at_10_per_μm_eV": 2.36, "direct_absorption_at_589_nm_per_μm": 0, "efficiency_of_an_ideal_solar_cell_0.5_μm_thick_by_direct_absorption_percent": 5.2}, "ground_state": {"method": "r²SCAN", "program": "dft", "energy_above_hull_meV_per_atom": 94, "magnetic_order": "antiferromagnetic"}, "notes_on_the_results": {"notes": ["Every transition is moved up by 1.29 eV, which makes the least direct gap 2.36 eV, as in HSE06. The band gap in HSE06 is 2.32 eV, and without phonons nothing is absorbed between the two.", "The transition across r²SCAN's least direct gap is weak: its Kane energy 2|p|²/m is 0.25 eV, as a mean over polarisations. Several states lie at each end, and the Kane energy is summed over those at one end. No transition at that point up to 3.0 eV higher has a mean Kane energy of 1 eV. But absorption is strong just above that gap, so the transition across the least direct gap doesn't describe the edge.", "Some polarisation reaches 1 per μm at 2.36 eV, but from 2.68 to 3.90 eV none does, and only at 4.72 eV do they all. The first polarisation lies along b and the last nearly perpendicular to the bc plane, 88° apart. In between, the strongest absorption falls back to 0.00 per μm, at 2.73 eV.", "Up to 9 eV, the mean ε₂, smoothed by 0.1 eV, has peaks of 4.0 at 2.4 eV, 2.5 at 5.1 eV and 3.8 at 7.4 eV.", "The mean index doesn't rise from 656 nm to 486, where it is 2.09 and 0.81, so it has no Abbe number.", "Sunlight (AM1.5G) offers 8.7 mA/cm² above the band gap of 2.32 eV, of which a film 500 nm thick on a mirror, with no reflection at its front, absorbs 2.8. With only the radiative loss of a perfect absorber with that gap, a film's efficiency would be 5.2%. That is as uncertain as the absorption near the edge.", "The shift exceeds the gap that it corrects, so the strength of the absorption near the edge is uncertain. Where that absorption is strong, the index is uncertain too, even at long wavelengths. In a magnet one shift for all transitions is crude, and those within an ion's own shell, which colour many such crystals, are missing. Its magnetic order, with its orbitals, has less symmetry than the given structure, and so adds to any difference between polarisations. Domains, or warmth, would average that part out. Local fields, which are strong in a molecule or a molecular ion, would lower the index most along its bonds, and can halve the birefringence. If p, d or f levels of Au form a band edge, spin–orbit coupling mixes them, which can brighten a weak or forbidden transition, though not one that parity forbids, and can shrink the spread between polarisations.", "A weaker band lies below the main absorption, and the onset at 1 per μm may be either's.", "The remaining notes are on the crystal's structure and ground state.", "Without a U, the gap in r²SCAN of a compound with moments on an open d shell can be several times too narrow."]}, "run_times": {"this_property": ["HSE06 single point with band energies (40 atoms, 8 k-points, bands at 5 k-points, spin-polarised): 67 s on 32 vCPUs (AMD EPYC).", "r²SCAN single point with independent-particle optics (40 atoms, 60 k-points, 355 bands, k·p interpolation between the k-points, spin-polarised): 2.1 min on 16 vCPUs (AMD EPYC).", "r²SCAN single point with independent-particle optics (40 atoms, 60 k-points, 1 k-point for the optics, 74 empty bands, spin-polarised): 75 s on 16 vCPUs (AMD EPYC).", "Together these used 90 vCPU-minutes."]}}